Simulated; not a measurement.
{"formula": "Zr2ON2", "space_group": "P1", "property": "band gap under pressure", "method": {"name": "r²SCAN, from cells of slightly less and more volume with the shape and atoms relaxed, at 0 K", "program": "dft", "known_error": "In our tests of r²SCAN on nine mostly stiff crystals without moments, the gap's dE/d ln V was on average 1.0 eV from the measured one and its dE/dP 7 meV per GPa, though a soft crystal's error per GPa can be many times that."}, "notes": ["The remaining notes are on the crystal's structure and ground state.", "The gap in r²SCAN is typically 20 to 30% too narrow, by our tests."], "caution": "Some of these results are doubtful; see the notes after them.", "structure": {"cell": {"a": 8.784, "b": 8.788, "c": 8.79, "alpha": 109.63, "beta": 109.41, "gamma": 109.35}, "sites": [["Zr", "1a", 0, 0, 0], ["Zr", "1a", 0.0012, 0.4944, 0.5106], ["Zr", "1a", 0.0302, 0.2719, 0.8198], ["Zr", "1a", 0.21, 0.2385, 0.5383], ["Zr", "1a", 0.2387, 0.0142, 0.7858], ["Zr", "1a", 0.2442, 0.5279, 0.2992], ["Zr", "1a", 0.2882, 0.8159, 0.0389], ["Zr", "1a", 0.4627, 0.7696, 0.749], ["Zr", "1a", 0.4892, 0.0564, 0.5672], ["Zr", "1a", 0.5119, 0.5708, 0.0764], ["Zr", "1a", 0.529, 0.2729, 0.3287], ["Zr", "1a", 0.7157, 0.7443, 0.5426], ["Zr", "1a", 0.7391, 0.5291, 0.7797], ["Zr", "1a", 0.7413, 0.0186, 0.2923], ["Zr", "1a", 0.7876, 0.3154, 0.0439], ["Zr", "1a", 0.9616, 0.7697, 0.2564], ["O", "1a", 0.0242, 0.7512, 0.0315], ["O", "1a", 0.2342, 0.5567, 0.0456], ["O", "1a", 0.2908, 0.3005, 0.824], ["O", "1a", 0.4725, 0.4809, 0.2714], ["O", "1a", 0.5227, 0.0641, 0.8366], ["O", "1a", 0.7342, 0.2477, 0.2363], ["O", "1a", 0.7813, 0.2852, 0.7797], ["O", "1a", 0.9894, 0.0372, 0.2551], ["N", "1a", 0.0071, 0.2542, 0.0601], ["N", "1a", 0.0186, 0.5684, 0.2999], ["N", "1a", 0.2052, 0.7559, 0.7557], ["N", "1a", 0.2159, 0.9833, 0.5178], ["N", "1a", 0.2618, 0.49, 0.5256], ["N", "1a", 0.2816, 0.0721, 0.0606], ["N", "1a", 0.4769, 0.3012, 0.5524], ["N", "1a", 0.4851, 0.7976, 0.5154], ["N", "1a", 0.5129, 0.0191, 0.324], ["N", "1a", 0.5205, 0.7866, 0.0185], ["N", "1a", 0.7003, 0.5104, 0.012], ["N", "1a", 0.72, 0.7672, 0.8053], ["N", "1a", 0.7611, 0.7989, 0.3323], ["N", "1a", 0.7878, 0.5335, 0.556], ["N", "1a", 0.974, 0.2637, 0.5613], ["N", "1a", 0.9777, 0.9957, 0.742]], "relaxed_in": "r²SCAN", "starting_structure": "a calculated one from the Materials Project"}, "values": {"gap_slope_with_pressure_meV_per_GPa": -4.4, "gap_slope_with_log_volume_eV": 0.93, "least_direct_gap_slope_with_log_volume_eV": 0.17, "hydrostatic_bulk_modulus_GPa": 212}, "ground_state": {"method": "r²SCAN", "program": "dft", "energy_above_hull_meV_per_atom": 0, "band_gap_eV": 1.96, "magnetic_order": "none"}, "notes_on_the_results": {"notes": ["With 2% less and more volume (steps of 0.02 in ln V), and the shape and atoms relaxed, the pressure changes by +4.42 and −4.05 GPa, which is a bulk modulus of 212 GPa. Each 1% of volume changes a by 0.32%, b by 0.33% and c by 0.34%, and the angles too.", "The r²SCAN gap changes by −19 meV when squeezed and by +19 meV when stretched, so dE/d ln V is 0.93 eV and dE/dP is −4.4 meV per GPa.", "The least direct gap changes by −4 meV when squeezed and by +3 meV when stretched, so its dE/d ln V is 0.17 eV and its dE/dP is −0.8 meV per GPa.", "A slope of under 1 eV in the volume is within the method's error, so even its sign is unsure."]}, "run_times": {"this_property": ["r²SCAN relaxation in a fixed cell, 9 runs (40 atoms, 96 k-points): from 80 s (3 steps) to 2.6 min (5 steps) on 16 vCPUs (AMD EPYC), summing to 18 min.", "r²SCAN single point with band energies, 3 runs (40 atoms, 3×3×3 k-mesh, bands at 54 k-points): 34 to 40 s each on 16 vCPUs (AMD EPYC), summing to 1.8 min.", "Together these used 5.3 vCPU-hours."]}}